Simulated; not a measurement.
{"formula": "TeO2", "space_group": "C2/c", "property": "shifts of the vibrations at Γ with pressure", "method": {"name": "harmonic modes at Γ, from force constants by displacements in r²SCAN+rVV10, in cells with 2% less and more volume, with the shape and atoms relaxed", "program": "The DFT code, with our own scripts for the modes and their slopes", "known_error": "In our tests on 14 insulators without moments, half of 62 measured slopes, all under 10 cm⁻¹ per GPa, were met within 0.4, and nine in ten within 1.1."}, "notes": ["A Grüneisen parameter is −d ln ν/d ln V, and a slope is that times the frequency over the bulk modulus, both at zero pressure and 0 K.", "In our tests, two codes' Grüneisen parameters differed by up to 0.15 for lines above 170 cm⁻¹, and mostly by up to 0.4 for those from 90 to 150, and none under 90 was compared. For a line near 90 cm⁻¹ that pressure softens fast, they were −5.9 and −4.4.", "Polar modes are taken at their transverse frequencies.", "The cell's angles change too, so the axes' changes needn't add up to the volume's.", "The values leave out spin–orbit coupling.", "The remaining notes are on the crystal's structure and ground state.", "The gap in r²SCAN+rVV10 is typically 20 to 30% too narrow, by our tests."], "structure": {"cell": {"a": 7.236, "b": 4.925, "c": 5.256, "beta": 101}, "sites": [["Te", "4e", 0, 0.1785, 0.25], ["O", "8f", 0.1559, 0.0791, 0.6155]], "relaxed_in": "r²SCAN+rVV10", "starting_structure": "a calculated one from the Alexandria database"}, "values": {"highest_mode_slope_cm-1_per_GPa": 7.1, "highest_mode_gruneisen_parameter": 0.3, "least_gruneisen_parameter_of_modes_from_50_cm-1": -0.1, "modes": [{"frequency_cm-1": 116, "symmetry": "Bg", "allowed_in": "Raman", "gruneisen_parameter": -0.1, "slope_cm-1_per_GPa": -0.4, "kinetic_energy_and_motion": "Te 98%"}, {"frequency_cm-1": 177, "symmetry": "Bu", "allowed_in": "infrared", "gruneisen_parameter": 0.8, "slope_cm-1_per_GPa": 4.8, "kinetic_energy_and_motion": "O 90%"}, {"frequency_cm-1": 189, "symmetry": "Ag", "allowed_in": "Raman", "gruneisen_parameter": -0.03, "slope_cm-1_per_GPa": -0.2, "kinetic_energy_and_motion": "O 81%, Te 19%"}, {"frequency_cm-1": 210, "symmetry": "Bg", "allowed_in": "Raman", "gruneisen_parameter": 0.87, "slope_cm-1_per_GPa": 6.2, "kinetic_energy_and_motion": "O 90%"}, {"frequency_cm-1": 230, "symmetry": "Ag", "allowed_in": "Raman", "gruneisen_parameter": 0.12, "slope_cm-1_per_GPa": 0.9, "kinetic_energy_and_motion": "Te 79%, O 21%"}, {"frequency_cm-1": 260, "symmetry": "Bg", "allowed_in": "Raman", "gruneisen_parameter": 0.28, "slope_cm-1_per_GPa": 2.5, "kinetic_energy_and_motion": "Te 87%"}, {"frequency_cm-1": 337, "symmetry": "Au", "allowed_in": "infrared", "gruneisen_parameter": 0.02, "slope_cm-1_per_GPa": 0.2, "kinetic_energy_and_motion": "O 90%"}, {"frequency_cm-1": 342, "symmetry": "Bu", "allowed_in": "infrared", "gruneisen_parameter": 0.19, "slope_cm-1_per_GPa": 2.2, "kinetic_energy_and_motion": "O 84%, Te 16%; stretches Te–O"}, {"frequency_cm-1": 486, "symmetry": "Au", "allowed_in": "infrared", "gruneisen_parameter": 0.3, "slope_cm-1_per_GPa": 5.0, "kinetic_energy_and_motion": "O 98%; stretches Te–O"}, {"frequency_cm-1": 509, "symmetry": "Ag", "allowed_in": "Raman", "gruneisen_parameter": 0.39, "slope_cm-1_per_GPa": 6.9, "kinetic_energy_and_motion": "O 100%; stretches Te–O"}, {"frequency_cm-1": 522, "symmetry": "Bg", "allowed_in": "Raman", "gruneisen_parameter": 0.46, "slope_cm-1_per_GPa": 8.2, "kinetic_energy_and_motion": "O 99%; stretches Te–O"}, {"frequency_cm-1": 543, "symmetry": "Bu", "allowed_in": "infrared", "gruneisen_parameter": -0.1, "slope_cm-1_per_GPa": -1.8, "kinetic_energy_and_motion": "O 86%; stretches Te–O"}, {"frequency_cm-1": 656, "symmetry": "Au", "allowed_in": "infrared", "gruneisen_parameter": -0.03, "slope_cm-1_per_GPa": -0.8, "kinetic_energy_and_motion": "O 92%; stretches Te–O"}, {"frequency_cm-1": 661, "symmetry": "Bg", "allowed_in": "Raman", "gruneisen_parameter": 0.28, "slope_cm-1_per_GPa": 6.4, "kinetic_energy_and_motion": "O 96%; stretches Te–O"}, {"frequency_cm-1": 699, "symmetry": "Ag", "allowed_in": "Raman", "gruneisen_parameter": 0.3, "slope_cm-1_per_GPa": 7.1, "kinetic_energy_and_motion": "O 97%; stretches Te–O"}], "bulk_modulus_GPa": 29, "percent_change_of_axes_for_1_percent_of_volume": {"a": 0.11, "b": 0.8, "c": 0.07}}, "measured": ["Measured on TeO2 (tetragonal, P41212): bulk modulus 44.4 GPa.", "Measured on TeO2 (tetragonal, P41212): bulk modulus 44.45 GPa (293 K, isothermal, Hill average from single-crystal constants, ultrasonic pulse).", "Measured on TeO2 (P41212): bulk modulus 46 GPa."], "ground_state": {"method": "r²SCAN+rVV10", "program": "dft", "energy_above_hull_meV_per_atom": 11, "magnetic_order": "none"}, "notes_on_the_results": {"notes": ["A separate calculation of its harmonic spectrum, by frozen waves, found no imaginary mode at its own wavevectors.", "The remaining notes are on the crystal's structure and ground state.", "The crystal lies 11 meV per atom above another structure of this formula, a measured one (COD 1530871) in space group P4_32_12, whose strongest bonds, judged by their lengths, form a three-dimensional network."]}, "run_times": {"this_property": ["r²SCAN+rVV10 relaxation in a fixed cell, 7 runs (6 atoms, 400 k-points): from 6 s (1 step) to 11 s (5 steps) on 16 vCPUs (AMD EPYC), summing to 57 s.", "r²SCAN+rVV10 finite-difference Γ-point phonons with their ground state, 3 runs (6 atoms, 128 k-points): 15 to 18 s each on 16 vCPUs (AMD EPYC), summing to 49 s.", "Together these used 28 vCPU-minutes."]}}